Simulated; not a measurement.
{"formula": "CrO2Cl2", "space_group": "P2_1", "property": "spin–orbit splittings at the band edges", "method": {"name": "r²SCAN with spin–orbit coupling", "program": "dft", "known_error": "In our tests on 11 semiconductors with no atom heavier than tellurium, r²SCAN's split-off energies were typically 5% under the measured ones (in Carrier and Wei, arXiv:cond-mat/0403409), while its gaps are usually too narrow, and its spin splittings have had only one test against measurement (Sakano et al., arXiv:1205.3005)."}, "notes": ["The bands, and so the gap, were made self-consistent with spin–orbit coupling, with no atom moved.", "Coordinates of k are in the reciprocal axes of the conventional cell.", "The remaining notes are on the crystal's structure and ground state.", "In a crystal of molecules, the gap in r²SCAN+rVV10 was typically 35 to 45% narrower than by G₀W₀ in our tests."], "structure": {"cell": {"a": 6.306, "b": 4.817, "c": 7.039, "beta": 106.79}, "sites": [["Cr", "2a", 0.1559, 0, 0.2714], ["Cl", "2a", 0.2885, 0.1279, 0.5687], ["Cl", "2a", 0.3569, 0.133, 0.097], ["O", "2a", 0.0824, 0.6194, 0.8135], ["O", "2a", 0.144, 0.6766, 0.2647]], "relaxed_in": "r²SCAN+rVV10", "starting_structure": "a calculated one from the Materials Project"}, "values": {"r²SCAN_gap_without_the_coupling_eV": 2.46, "r²SCAN_gap_with_the_coupling_eV": 2.46, "valence_top_at": "near k = (0, 0.48, 0)", "conduction_bottom_at": "zone-boundary point k = (0.5, 0, 0)", "valence_spin_splitting_meV": 4, "valence_spin_splitting_coefficient_α_eV_Å": 0.08, "conduction_spin_splitting_meV": 0, "conduction_spin_splitting_coefficient_α_eV_Å": "under 0.05"}, "ground_state": {"method": "r²SCAN+rVV10", "program": "dft", "energy_above_hull_meV_per_atom": 94, "magnetic_order": "none"}, "notes_on_the_results": {"notes": ["Without the coupling, neither edge is a threefold level that lies clear of the other bands, so no split-off energy is given.", "Spins at the valence edge: the band's two branches lie 4.4 meV apart. The edge lies 0.027 Å⁻¹ from the zone-boundary point k = (0, 0.5, 0), where time reversal makes them meet, and 1.1 meV higher than the band there. Near that point they part by 2αk, with a linear coefficient α of 0.08 eV Å along [0 1 0] and next to nothing across it. The spins keep mostly to one axis, along [0 1 0]. Their component along it makes up 100% of their squared length, with each direction of k weighted by its splitting squared. Rashba's pattern makes up 0% of the spins' squared length, with the same weights.", "Spins at the conduction edge: the band's two branches lie within 1 meV of each other. Near the zone-boundary point k = (0.5, 0, 0) they have no splitting that is linear in k, or one with a coefficient under 0.05 eV Å. The fit gives about 0.018, which is too small to be resolved here."]}, "run_times": {"this_property": ["r²SCAN single point, 2 runs (10 atoms): 8 s (48 k-points) and 16 s (200 k-points) on 4 vCPUs (AMD EPYC).", "r²SCAN single point with band energies (10 atoms, 48 k-points, bands at 115 k-points): 10 s on 16 vCPUs (AMD EPYC).", "r²SCAN single point with band energies, 2 runs (10 atoms, 48 k-points): 9 s (bands at 10 k-points) and 14 s (bands at 57 k-points) on 4 vCPUs (AMD EPYC).", "r²SCAN+SOC single point with band energies (10 atoms, 48 k-points, with a search for the band edges over many further k-points): 25 s on 16 vCPUs (AMD EPYC).", "Together these used 12 vCPU-minutes."]}}